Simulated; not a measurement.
{"formula": "In3SbS6", "space_group": "P2_1/m", "property": "band gap under pressure", "method": {"name": "r²SCAN+rVV10, from cells of slightly less and more volume with the shape and atoms relaxed, at 0 K", "program": "dft", "known_error": "In our tests of r²SCAN on nine mostly stiff crystals without moments, the gap's dE/d ln V was on average 1.0 eV from the measured one and its dE/dP 7 meV per GPa, though a soft crystal's error per GPa can be many times that."}, "notes": ["The slopes leave out spin–orbit coupling, which can change them.", "The remaining notes are on the crystal's structure and ground state.", "The gap in r²SCAN+rVV10 is typically 20 to 30% too narrow, by our tests."], "caution": "Some of these results are doubtful; see the notes after them.", "values": {"gap_slope_with_pressure_meV_per_GPa": null, "gap_slope_with_log_volume_eV": null, "least_direct_gap_slope_with_log_volume_eV": 0.02, "hydrostatic_bulk_modulus_GPa": 31.0}, "structure": {"cell": {"a": 12.274, "b": 3.861, "c": 10.661, "beta": 114.55}, "sites": [["In", "2e", 0.0306, 0.25, 0.152], ["In", "2e", 0.3671, 0.25, 0.8963], ["In", "2e", 0.788, 0.25, 0.5088], ["Sb", "2e", 0.4086, 0.25, 0.3196], ["S", "2e", 0.0656, 0.25, 0.4003], ["S", "2e", 0.1086, 0.25, 0.9591], ["S", "2e", 0.4107, 0.25, 0.557], ["S", "2e", 0.5815, 0.25, 0.9187], ["S", "2e", 0.7469, 0.25, 0.2608], ["S", "2e", 0.7554, 0.25, 0.7298]], "relaxed_in": "r²SCAN+rVV10", "starting_structure": "a calculated one from the Alexandria database"}, "ground_state": {"method": "r²SCAN+rVV10", "program": "dft", "energy_above_hull_meV_per_atom": 32, "band_gap_eV": 1.85, "band_gap_with_spin_orbit_eV": 1.82, "magnetic_order": "none"}, "notes_on_the_results": {"notes": ["With 2% less and more volume (steps of 0.02 in ln V), and the shape and atoms relaxed, the pressure changes by +0.69 and −0.55 GPa, which is a bulk modulus of 31.0 GPa. Each 1% of volume changes a by 0.76%, b by 0.15% and c by 0.26%, and the angles too.", "The r²SCAN+rVV10 gap changes by −24 meV when squeezed and by +8 meV when stretched. Those make no single slope, as the bottom of the conduction bands moves to another k-point when squeezed. The squeezed side alone gives a dE/d ln V of 1.19 eV and the stretched side 0.38, and neither counts as a result.", "The least direct gap changes by 0 meV when squeezed and by 0 meV when stretched, so its dE/d ln V is 0.02 eV and its dE/dP is −0.6 meV per GPa.", "Its elastic constants didn't settle whether the structure is mechanically stable, and these results are for it with its symmetry kept.", "A slope of under 1 eV in the volume is within the method's error, so even its sign is unsure.", "The remaining notes are on the crystal's structure and ground state.", "The crystal's relaxation moved far from the starting structure.", "The crystal's strongest bonds, judged by their lengths, formed layers before its relaxation, and now form a three-dimensional network."]}, "run_times": {"this_property": ["r²SCAN+rVV10 relaxation in a fixed cell, 7 runs (20 atoms, 84 k-points): from 23 s (4 steps) to 44 s (8 steps) on 16 vCPUs (AMD EPYC), summing to 3.8 min.", "r²SCAN+rVV10 single point with band energies, 3 runs (20 atoms, 18 k-points, bands at 35 k-points): 9 to 11 s each on 16 vCPUs (AMD EPYC), summing to 31 s.", "Together these used 69 vCPU-minutes."]}}